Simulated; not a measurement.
{"material": "amorphous SiO₂/largely crystalline HfO₂ with an oxide layer of 75% Al and 25% Pb", "family": "dipole layers between amorphous silica and largely crystalline hafnia", "design": {"dopant": "Pb", "codopant": "Al", "share": 75}, "added_cations_1e14_per_cm2": {"Al": 5.44, "Pb": 1.81}, "method": "Learned potentials made this structure. NEP89 quenched the two films, and PET-MAD relaxed them, and then, with every mass set to 25 u, melted the middle of the stack at 5000 K, held it at 3200 K for 4.5 ps, cooled it to 1400 K in 9 ps and then to 100 K, and relaxed it. r²SCAN at 500 eV (PAW, Γ point, dipole correction) then relaxed it for up to 12 steps, towards 0.12 eV/Å. Atoms tagged 0 stayed where the potentials put them, and those tagged 2 moved as one body. The undoped stacks' and crystalline oxides' values were calculated beforehand in the DFT code, with the same PAW files. A threshold shift is the vacuum step of a blank, which is the same stack with a layer of HfO₂, less this stack's.", "check_against_measurements": "This method missed its check: for six elements, differences between mean shifts were 0.32 V off, where 0.25 was allowed and predicting no change gives 0.44. That supports a large change's direction, and not its size. The other quantities are unchecked. Measured with Al alone, in other stacks: +40 mV for each 10¹⁴/cm² (Suarez-Segovia et al., IEEE Electron Device Letters), and +0.12 V for 0.56 nm of its oxide (Zheng et al., IEEE Transactions on Electron Devices, 2022). No measured shift was compared for Pb.", "limits": "There is no silicon channel, gate metal or fixed charge, and the layer was put at the interface by hand. The potentials have no explicit long-range electrostatics. PET-MAD's energies favour large dipoles more than r²SCAN's do, so it probably exaggerates differences between layers. The slab's free faces can set its gap. The melt's height is fixed by an assumed volume for each oxide, which the added thickness mostly repeats.", "note": "This is one small glass. Its step scatters from glass to glass by 0.6 to 1.2 V, depending on the layer, so only the mean of many is a prediction. A state's shares are as the DFT code divides it among the atoms, and another division would give other shares.", "zero_of_the_shifts": "The blank only adds HfO₂ to HfO₂, which should shift nothing, yet its vacuum step lies 0.26 ± 0.05 V from that of the stack with no layer, for an unknown cause. So the zero of these shifts is unsure by about that much, and those from the blank were mostly more negative than the measured ones. This layer's mean shift is negative from the blank and positive from the stack with no layer, so the calculation doesn't show which way it moves a threshold.", "threshold_shift_of_all_cells_V": {"mean": -0.208, "standard_error": 0.081, "cells": 128, "mean_from_the_stack_with_no_layer": 0.057}, "r2SCAN": {"vacuum_step_hafnia_less_silica_eV": -2.009, "slab_gap_eV": 4.088, "highest_filled_state_shares": {"Si": 0.0, "O": 0.76, "Hf": 0.04, "Al": 0.01, "Pb": 0.19}, "lowest_empty_state_shares": {"Si": 0.0, "O": 0.41, "Hf": 0.15, "Al": 0.01, "Pb": 0.42}, "threshold_shift_V": 0.156, "largest_force_left_eV_per_angstrom": 0.106, "dopants": {"Al": {"effective_coordination_number": 3.74, "oxygen_bond_angstrom": 1.755, "share_of_its_oxygens_on_Si": 0.22, "share_of_its_oxygens_on_Hf": 0.61}, "Pb": {"effective_coordination_number": 4.61, "oxygen_bond_angstrom": 2.482, "share_of_its_oxygens_on_Si": 0.0, "share_of_its_oxygens_on_Hf": 0.8}}, "Si_O_Si_bridges": 43, "oxygens_on_one_Si": 10, "O_O_bonds": 0}, "structure_from_the_learned_potentials": {"cell_angstrom": [10.5, 10.5, 29.0], "elements": "Si Si Si O O O O O Si O O O O O O O O O Si O Si O O O Si O O O O O Si O Si O O Si Si O Si Si Si O O O Si O O O Si O O Si O Si Si O O O O O O O O Si O O O Si Si O Si Si Hf O O Hf Hf O Hf O O O O O O Hf O Hf O Hf Hf O O Hf Hf O O O O Hf O O Hf O O O O Hf Hf Hf O Hf O O O O O Hf O O O O O Hf O Hf Hf O Hf O O O Hf O Hf O O O O O Hf O O O O Al Al Pb O O Al O O Pb O Al O Al O O Al O O", "tags": "1010001100100101101101001010101101011000111101100110110100011001010110001221222122211212222212121222111211211122111121211121212211112222212111211111111111111111111", "positions_angstrom": [[5.106, 7.981, 11.509], [5.356, 6.507, 5.985], [5.566, 1.677, 9.38], [4.18, 5.397, 5.824], [1.628, 4.806, 5.752], [1.114, 8.47, 7.919], [6.507, 4.752, 11.447], [5.49, 6.244, 14.006], [8.049, 5.33, 6.197], [6.78, 2.412, 8.65], [1.762, 3.118, 12.072], [6.089, 2.103, 6.133], [2.906, 4.525, 8.048], [4.878, 2.668, 10.468], [0.042, 10.028, 6.12], [10.366, 4.858, 12.039], [6.573, 7.534, 12.046], [6.75, 5.894, 5.392], [3.109, 5.542, 9.277], [4.6, 9.397, 12.048], [1.043, 8.726, 6.327], [5.357, 8.091, 9.933], [2.514, 9.02, 5.767], [9.442, 9.755, 8.453], [0.31, 1.895, 9.538], [4.476, 9.098, 7.671], [3.97, 6.936, 12.057], [7.927, 3.803, 6.705], [0.678, 0.633, 12.503], [8.487, 1.21, 6.902], [1.034, 4.256, 11.134], [1.632, 1.255, 10.256], [0.017, 8.71, 9.077], [10.109, 8.897, 13.25], [3.513, 2.834, 6.111], [1.885, 1.507, 11.845], [8.061, 1.15, 10.937], [0.571, 7.324, 5.666], [4.574, 1.642, 6.484], [4.758, 7.742, 8.505], [5.077, 4.173, 11.069], [9.3, 1.455, 9.923], [3.345, 1.113, 12.402], [5.612, 0.41, 13.87], [0.358, 5.767, 6.105], [0.434, 3.467, 9.834], [0.365, 9.283, 10.594], [5.62, 6.753, 7.568], [9.351, 6.058, 8.631], [1.997, 5.382, 10.453], [8.768, 5.019, 9.718], [4.083, 9.208, 6.09], [4.53, 5.167, 9.929], [4.101, 5.796, 13.215], [9.804, 0.37, 7.324], [9.74, 7.364, 9.453], [4.896, 7.964, 5.366], [0.142, 5.61, 7.726], [4.504, 1.344, 8.089], [8.036, 2.536, 11.785], [4.256, 4.346, 12.478], [0.369, 1.413, 8.029], [4.37, 0.25, 5.666], [6.911, 6.884, 13.481], [9.456, 5.36, 5.37], [8.655, 10.392, 11.786], [3.315, 7.041, 8.671], [10.218, 9.889, 11.991], [4.198, 10.479, 13.175], [8.207, 6.273, 7.517], [3.06, 4.377, 6.425], [7.349, 2.369, 7.113], [5.985, 7.385, 17.16], [9.909, 5.132, 23.578], [6.412, 7.939, 23.634], [9.766, 7.37, 17.802], [1.163, 9.09, 23.202], [9.911, 10.382, 23.579], [8.16, 3.84, 23.207], [4.551, 6.071, 17.971], [1.161, 7.62, 21.812], [1.159, 5.096, 21.62], [2.91, 5.133, 23.574], [8.216, 3.268, 15.344], [9.642, 7.727, 15.867], [2.911, 1.257, 22.104], [5.817, 9.232, 16.147], [8.163, 9.089, 23.207], [6.408, 2.69, 23.634], [6.41, 1.253, 22.109], [1.16, 3.84, 23.202], [8.158, 2.369, 21.82], [6.854, 5.778, 16.212], [2.912, 6.506, 22.104], [8.268, 4.959, 19.433], [4.669, 10.346, 21.621], [5.009, 8.58, 18.64], [2.912, 7.943, 23.629], [4.666, 5.097, 21.622], [4.661, 3.84, 23.204], [0.265, 4.825, 15.32], [1.191, 1.492, 18.096], [1.259, 10.274, 19.377], [8.162, 7.619, 21.818], [4.126, 0.7, 17.647], [10.29, 8.986, 18.892], [8.16, 5.093, 21.624], [3.011, 7.592, 18.334], [3.749, 9.662, 16.248], [2.979, 2.389, 17.97], [4.663, 7.621, 21.816], [9.909, 1.254, 22.107], [2.946, 1.113, 19.952], [10.216, 3.746, 19.281], [8.289, 0.011, 15.134], [6.444, 5.791, 19.884], [8.16, 10.344, 21.624], [8.848, 5.13, 15.522], [6.41, 5.13, 23.581], [9.103, 1.38, 17.472], [2.966, 6.257, 20.011], [9.062, 5.432, 17.554], [1.159, 10.346, 21.62], [8.442, 4.456, 11.556], [9.914, 7.942, 23.63], [4.454, 10.256, 19.544], [4.664, 9.09, 23.205], [1.159, 2.369, 21.813], [1.114, 5.157, 19.535], [2.662, 3.864, 19.296], [6.103, 1.0, 19.775], [9.871, 6.307, 19.947], [6.412, 6.504, 22.108], [4.661, 2.371, 21.814], [9.91, 6.505, 22.106], [6.411, 10.38, 23.583], [2.912, 10.383, 23.573], [7.584, 3.221, 19.04], [2.909, 2.692, 23.628], [2.72, 3.458, 16.304], [4.586, 4.91, 19.523], [4.943, 3.263, 18.355], [9.911, 2.692, 23.631], [10.032, 0.983, 20.0], [3.26, 9.939, 14.383], [8.17, 1.617, 16.063], [1.946, 4.63, 15.293], [8.207, 10.024, 19.177], [6.542, 1.767, 16.74], [1.265, 6.499, 17.992], [6.664, 9.875, 14.775], [8.104, 5.773, 13.553], [7.774, 7.784, 18.044], [5.718, 3.798, 15.677], [2.17, 9.356, 17.516], [9.142, 8.881, 14.659], [7.42, 8.255, 14.297], [10.1, 2.121, 18.649], [2.783, 8.985, 19.891], [2.948, 5.597, 14.3], [6.343, 2.174, 18.445], [6.568, 0.704, 10.32], [3.831, 7.714, 16.421]]}, "structure_after_r2SCAN": {"cell_angstrom": [10.5, 10.5, 29.0], "elements": "Si Si Si O O O O O Si O O O O O O O O O Si O Si O O O Si O O O O O Si O Si O O Si Si O Si Si Si O O O Si O O O Si O O Si O Si Si O O O O O O O O Si O O O Si Si O Si Si Hf O O Hf Hf O Hf O O O O O O Hf O Hf O Hf Hf O O Hf Hf O O O O Hf O O Hf O O O O Hf Hf Hf O Hf O O O O O Hf O O O O O Hf O Hf Hf O Hf O O O Hf O Hf O O O O O Hf O O O O Al Al Pb O O Al O O Pb O Al O Al O O Al O O", "tags": "1010001100100101101101001010101101011000111101100110110100011001010110001221222122211212222212121222111211211122111121211121212211112222212111211111111111111111111", "positions_angstrom": [[5.12, 7.93, 11.487], [5.356, 6.507, 5.985], [5.58, 1.646, 9.368], [4.18, 5.397, 5.824], [1.628, 4.806, 5.752], [1.114, 8.47, 7.919], [6.539, 4.719, 11.392], [5.538, 6.14, 13.979], [8.049, 5.33, 6.197], [6.78, 2.412, 8.65], [1.768, 3.089, 12.098], [6.089, 2.103, 6.133], [2.906, 4.525, 8.048], [4.895, 2.627, 10.463], [0.042, 10.028, 6.12], [10.377, 4.834, 12.035], [6.583, 7.487, 12.034], [6.75, 5.894, 5.392], [3.119, 5.535, 9.275], [4.593, 9.364, 11.957], [1.043, 8.726, 6.327], [5.393, 8.043, 9.92], [2.514, 9.02, 5.767], [9.442, 9.755, 8.453], [0.326, 1.875, 9.544], [4.476, 9.098, 7.671], [3.997, 6.893, 12.07], [7.927, 3.803, 6.705], [0.702, 0.593, 12.512], [8.487, 1.21, 6.902], [1.055, 4.232, 11.143], [1.652, 1.242, 10.263], [0.017, 8.71, 9.077], [10.184, 8.781, 13.173], [3.513, 2.834, 6.111], [1.905, 1.48, 11.853], [8.075, 1.095, 10.937], [0.571, 7.324, 5.666], [4.574, 1.642, 6.484], [4.758, 7.742, 8.505], [5.105, 4.138, 11.03], [9.323, 1.43, 9.946], [3.369, 1.091, 12.417], [5.666, 0.277, 13.816], [0.358, 5.767, 6.105], [0.446, 3.445, 9.851], [0.406, 9.284, 10.57], [5.62, 6.753, 7.568], [9.351, 6.058, 8.631], [2.022, 5.354, 10.463], [8.792, 4.997, 9.704], [4.083, 9.208, 6.09], [4.545, 5.144, 9.91], [4.133, 5.722, 13.195], [9.804, 0.37, 7.324], [9.734, 7.368, 9.454], [4.896, 7.964, 5.366], [0.142, 5.61, 7.726], [4.504, 1.344, 8.089], [8.021, 2.472, 11.798], [4.293, 4.287, 12.443], [0.369, 1.413, 8.029], [4.37, 0.25, 5.666], [6.953, 6.75, 13.417], [9.456, 5.36, 5.37], [8.684, 10.338, 11.784], [3.315, 7.041, 8.671], [10.254, 9.844, 11.975], [4.231, 10.414, 13.118], [8.207, 6.273, 7.517], [3.06, 4.377, 6.425], [7.349, 2.369, 7.113], [6.101, 7.166, 16.992], [10.062, 4.833, 23.435], [6.565, 7.64, 23.49], [9.898, 7.125, 17.668], [1.316, 8.791, 23.059], [10.064, 10.083, 23.436], [8.313, 3.54, 23.064], [4.699, 5.83, 17.825], [1.314, 7.321, 21.669], [1.312, 4.797, 21.477], [3.063, 4.833, 23.431], [8.325, 3.068, 15.198], [9.762, 7.483, 15.735], [3.064, 0.957, 21.961], [5.896, 9.047, 16.026], [8.316, 8.79, 23.064], [6.561, 2.39, 23.491], [6.563, 0.954, 21.966], [1.313, 3.541, 23.059], [8.311, 2.07, 21.677], [6.964, 5.531, 16.086], [3.065, 6.207, 21.961], [8.416, 4.677, 19.294], [4.822, 10.046, 21.478], [5.15, 8.324, 18.506], [3.065, 7.643, 23.486], [4.819, 4.797, 21.479], [4.814, 3.541, 23.061], [0.361, 4.583, 15.227], [1.357, 1.246, 17.956], [1.41, 10.012, 19.223], [8.314, 7.32, 21.675], [4.264, 0.451, 17.513], [10.422, 8.72, 18.791], [8.313, 4.794, 21.481], [3.146, 7.338, 18.198], [3.839, 9.444, 16.126], [3.13, 2.154, 17.821], [4.816, 7.321, 21.673], [10.062, 0.955, 21.964], [3.094, 0.844, 19.818], [10.38, 3.492, 19.108], [8.392, -0.185, 15.02], [6.597, 5.515, 19.738], [8.313, 10.045, 21.481], [8.954, 4.932, 15.389], [6.563, 4.831, 23.438], [9.284, 1.13, 17.3], [3.113, 5.996, 19.867], [9.17, 5.203, 17.419], [1.312, 10.046, 21.477], [8.47, 4.388, 11.526], [10.067, 7.642, 23.487], [4.603, 9.998, 19.404], [4.818, 8.791, 23.062], [1.312, 2.07, 21.67], [1.264, 4.898, 19.394], [2.81, 3.616, 19.143], [6.255, 0.742, 19.632], [10.013, 6.032, 19.806], [6.565, 6.204, 21.965], [4.814, 2.072, 21.672], [10.063, 6.206, 21.963], [6.564, 10.081, 23.44], [3.065, 10.084, 23.43], [7.764, 2.936, 18.873], [3.062, 2.393, 23.485], [2.841, 3.238, 16.176], [4.729, 4.663, 19.368], [5.096, 3.006, 18.242], [10.064, 2.392, 23.488], [10.186, 0.73, 19.849], [3.294, 9.814, 14.298], [8.323, 1.418, 15.925], [2.041, 4.425, 15.204], [8.357, 9.786, 19.014], [6.692, 1.536, 16.596], [1.397, 6.242, 17.852], [6.75, 9.73, 14.683], [8.137, 5.624, 13.448], [7.901, 7.567, 17.877], [5.877, 3.544, 15.475], [2.276, 9.113, 17.404], [9.229, 8.683, 14.579], [7.508, 8.075, 14.262], [10.261, 1.865, 18.493], [2.934, 8.722, 19.75], [2.98, 5.494, 14.269], [6.49, 1.921, 18.302], [6.591, 0.66, 10.291], [3.951, 7.498, 16.294]]}, "run_times": ["melt and quench of 2 cells with the learned potential PET-MAD, 64 runs (163 atoms): 2,264 to 5,360 s each on 4 vCPUs (AMD EPYC, Intel Xeon).", "r²SCAN relaxation, 128 runs (163 atoms): 98 to 851 s each on 16 vCPUs (AMD EPYC, Intel Xeon).", "HSE06 single point, 4 runs (163 atoms): 408 to 839 s each on 16 vCPUs (AMD EPYC, Intel Xeon)."]}